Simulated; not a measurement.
{"property": "XPS core-level shifts at a defect", "host": "hafnon, HfSiO₄", "formula": "HfSiO4", "space_group": "I4_1/amd", "defect": "La on a site of Hf next to a vacancy of O", "symbol": "La_Hf–v_O(-1)", "charge": -1, "series": ["Core-level shifts of the host's atoms around a guest on a site of Hf next to a vacancy of O in hafnon, HfSiO₄"], "method": "Every value is calculated by DFT, and not measured, in the plane-wave PAW program VASP 6.6.1. The cell has 180 sites, on a lattice from r²SCAN in our DFT code, with one mean-value k-point, a cutoff of 410 eV and the PAW files Hf_sv_GW, La, O and Si_GW. The start is the lowest state of this charge in an earlier search of many sites, shapes and spins, in r²SCAN and HSE06. Its relaxation is in the meta-GGA r²SCAN, as a closed shell. That state's bonds, charges and core levels are used to choose at most three atoms, within 5.5 Å of the defect. On that structure, r²SCAN, the screened hybrid HSE06 and the GGA PBEsol give each one's binding energy as the difference of two total energies (ΔSCF), without and with a whole core hole. Its electron leaves the cell, the valence electrons relax, and the atoms and the other core electrons are held. The hole has no spin, and there is no spin–orbit coupling. Such an energy holds a constant of the PAW file, so only its shift is given, from a reference in the same supercell. Our own code aligns each cell with the perfect one by its far atoms' core levels, and takes out the potential of a charged defect's images, as Kumagai and Oba's point charges (Phys. Rev. B 89, 195205) in the crystal's calculated static permittivity. Bader charges are from critic2, with the smooth valence density summed in the whole density's basins, so they can differ from all-electron ones. The warm-ups start from neutral atoms' density, which in a charged cell draws a harmless warning from VASP's mixer (BRMIX).", "definitions": "A positive shift is to a higher binding energy. It's that between two peaks of one sample, with one Fermi level, in the limit of few defects. A defect that moves the Fermi level also moves all the peaks together, which isn't counted. A charged defect's own potential is counted, with no screening by free carriers or by a nearby defect of the other sign. The initial-state part is from the Kohn–Sham core level in the ground state, and the screening part is the rest, which is negative where the electrons screen the hole better than at the reference. The final state is the one that an SCF with a closed shell reached, and there are no satellites, widths or intensities. Few atoms lie beside a dilute defect, so a shift doesn't show that its peak could be seen. A small v is a vacancy.", "lab_check": "This method missed its lab check, whose mark was a mean miss of 25%. On 36 shifts of a host's atom with one or two known bonds changed, r²SCAN's mean miss was 0.63 eV, or 56% of the measured shifts' mean size (59% in HSE06 and 52% in PBEsol). Of the 34 that were measured at 0.3 eV or more, it gave 33 the right sign and 1 almost no shift, but it gave the smaller shift of Si–H in silicon the wrong sign. All are lines of O, C, Si, Ge or As, so no metal's line was checked, and none was measured at a lone defect in a bulk crystal. They are of the same bond at a surface, at an interface or in a film, where its strain, screening and charge differ. Our shift was too large in 13 of the 14 where our defect was charged (mostly O–H), and too small in 15 of the 22 where it was neutral. On 6 shifts between two forms of a guest, mostly in heavily doped or implanted samples, r²SCAN's mean miss was 2.55 eV (89%), with every sign right. Most of that miss is from two shifts in SiO₂ between forms of opposite charge, which it made about 2.5 times too large.", "known_error": "In our tests in r²SCAN, a cell about twice as large moved 35 shifts at 16 charged defects by a mean 0.02 eV (1.5% of their mean size) and at most 0.08, and 12 shifts at 6 neutral ones by a mean 0.04 eV (6%) and at most 0.15, at a deep defect in silicon. A cutoff of 600 eV with harder PAW files for the light elements moved 20 shifts by a mean 0.01 eV (0.7%). Like atoms' core levels in the perfect cells differ by up to 0.04 eV, and mostly by under 0.01, so a shift of under 0.1 eV means little. Searching 61 defects again, with three times the random moves, found a lower state at 7 of their 183 stable charges (4%).", "notes": ["Any electrons in the empty site are counted in its neighbours' Bader charges, and can be shared out unevenly among like atoms, so only their sum is reliable.", "La's own line isn't given, as charge that falls into its 4f shell splits that line.", "In our tests on a few gas molecules, this PAW file for Hf, with its frozen core, made Hf 4f shifts from the HfO₂ molecule's line about 0.3 eV (19%) larger than all-electron ΔSCF's in PySCF.", "In our tests on a few gas molecules, the frozen core of this PAW file for Si made Si 2p shifts about 10% larger than all-electron ΔSCF's in PySCF with bonds to F or Cl, and about 20% with bonds to O."], "lines": [{"line": "O 1s", "atom": "O6", "which": "the O whose bonds the defect changes most, or one of several such, which is on or near a site of its own, 2.4 Å from the nearest part of the defect", "neighbours_in_r²SCAN": "1 Si at 1.60 Å, 1 Hf at 2.16 Å and 1 La at 2.35 Å", "Bader_charge_in_r²SCAN_e": -1.49, "against": "the line of O in the perfect crystal", "shift_eV": {"r²SCAN": -0.74, "HSE06": -0.74, "PBEsol": -0.71}, "agreement_between_methods": "The three methods agree on the sign. They span 0.03 eV, or 4% of their mean size.", "parts_in_r²SCAN_eV": {"initial_state": -0.76, "screening": 0.02}, "alignment_and_images_included_in_r²SCAN_eV": -0.21, "reference_sites_in_r²SCAN": [{"neighbours": "1 Si at 1.62 Å and 2 Hf at 2.12 to 2.26 Å", "Bader_charge_e": -1.48}]}, {"line": "Hf 4f", "atom": "Hf5", "which": "the Hf whose bonds the defect changes most, or one of several such, which is on or near a site of its own, 2.3 Å from the nearest part of the defect", "neighbours_in_r²SCAN": "7 O at 2.07 to 2.26 Å", "Bader_charge_in_r²SCAN_e": 2.63, "against": "the line of Hf in the perfect crystal", "shift_eV": {"r²SCAN": -0.66, "HSE06": -0.64, "PBEsol": -0.63}, "agreement_between_methods": "The three methods agree on the sign. They span 0.03 eV, or 5% of their mean size.", "parts_in_r²SCAN_eV": {"initial_state": -0.37, "screening": -0.29}, "alignment_and_images_included_in_r²SCAN_eV": -0.21, "reference_sites_in_r²SCAN": [{"neighbours": "8 O at 2.12 to 2.26 Å", "Bader_charge_e": 2.74}]}, {"line": "Si 2p", "atom": "Si2", "which": "the Si whose bonds the defect changes most, or one of several such, which is on or near a site of its own, 1.4 Å from the nearest part of the defect", "neighbours_in_r²SCAN": "3 O at 1.67 to 1.69 Å", "Bader_charge_in_r²SCAN_e": 1.87, "against": "the line of Si in the perfect crystal", "shift_eV": {"r²SCAN": -1.65, "HSE06": -1.6, "PBEsol": -1.45}, "agreement_between_methods": "The three methods agree on the sign. They span 0.20 eV, or 13% of their mean size.", "parts_in_r²SCAN_eV": {"initial_state": -1.04, "screening": -0.61}, "alignment_and_images_included_in_r²SCAN_eV": -0.22, "reference_sites_in_r²SCAN": [{"neighbours": "4 O at 1.62 Å", "Bader_charge_e": 3.19}]}], "structure_in_r²SCAN": {"shape": "One La lies on an 8-fold site of Hf, with 7 O at 2.31 to 2.49 Å. A 3-fold site of O is empty, 1.99 Å from the La.", "largest_force_eV_per_Å": 0.02, "triplet_above_the_closed_shell_at_this_structure_and_k_point_eV": 3.02, "nearest_and_most_shifted_atoms": {"columns": "atom, x, y and z (Å from the defect's middle), Bader charge (e), and initial-state shift (eV; Hf 4f, O 1s and Si 2p) from its own site in the perfect crystal, or for one of the defect's own atoms from its reference", "rows": ["La1 0.001 0.976 0.190 +2.15 –", "Si2 0.002 -2.062 -1.150 +1.87 -1.04", "O3 -2.269 1.099 0.593 -1.49 -0.72", "O4 2.270 1.106 0.592 -1.49 -0.72", "Hf5 0.002 -2.273 1.754 +2.63 -0.37", "O6 -0.006 3.306 -0.153 -1.49 -0.76", "O7 0.003 -0.239 2.278 -1.50 -0.42", "O8 1.295 1.087 -1.872 -1.50 -0.54", "O9 -1.295 1.089 -1.872 -1.50 -0.54", "O10 -0.001 -3.418 -0.177 -1.49 -0.44", "O11 0.003 2.342 2.277 -1.50 -0.61", "O12 -1.201 -2.191 -2.326 -1.47 -0.51", "O13 1.206 -2.194 -2.329 -1.47 -0.49", "O14 2.064 -2.159 1.303 -1.49 -0.11", "O15 -2.064 -2.160 1.305 -1.49 -0.09", "Si16 0.000 1.101 -2.837 +3.19 -0.46"]}, "primitive_cell_Å": ["3.2906 3.2906 2.9854", "-3.2906 -3.2906 2.9854", "3.2906 -3.2906 -2.9854"], "supercell_matrix": [[3, 1, 1], [-1, 0, 2], [-2, -3, -2]], "nearest_image_Å": 13.7}, "run_times": ["r²SCAN relaxation in VASP, with core levels and a triplet's single point (179 atoms): 1,811 s on 16 vCPUs (AMD EPYC).", "r²SCAN relaxation of the perfect cell in VASP, with core levels (180 atoms): 632 s on 16 vCPUs (AMD EPYC).", "r²SCAN single point in VASP, and its Bader charges in critic2, 2 runs (179 to 180 atoms): 389 to 428 s each on 16 vCPUs (AMD EPYC, Intel Xeon).", "r²SCAN single points without a core hole and with each, in VASP, from a semilocal warm-up, 4 runs (179 to 180 atoms): 908 to 2,002 s each on 16 vCPUs (AMD EPYC).", "HSE06 single point without a core hole, in VASP, from a semilocal warm-up, 2 runs (179 to 180 atoms): 2,858 to 3,399 s each on 16 vCPUs (AMD EPYC).", "HSE06 single point with a core hole, in VASP, from a semilocal warm-up, 6 runs (179 to 180 atoms): 2,060 to 3,239 s each on 16 vCPUs (AMD EPYC, Intel Xeon).", "PBEsol single points without a core hole and with each, in VASP, from a semilocal warm-up, 4 runs (179 to 180 atoms): 298 to 1,171 s each on 16 vCPUs (AMD EPYC).", "PBEsol single point without a core hole, in VASP, from a semilocal warm-up (180 atoms): 259 s on 16 vCPUs (AMD EPYC)."]}